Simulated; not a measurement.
{"formula": "Cr2MnAl", "space_group": "P4mm", "property": "Bader charges", "method": {"name": "r²SCAN, with Bader's analysis of the density", "program": "our DFT code", "known_error": "In our tests on over 100 crystals, our DFT code's and VASP's mean charges of an element differed by 0.01 e in the median, and by about 0.3 e at most, in perchlorates, where our DFT code's match a calculation with all the electrons."}, "notes": ["Sites are numbered by element in the order of the structure's list, and are given only where an element's atoms differ by 0.05 e or more.", "A Bader charge is not an oxidation state: in a salt it's usually smaller, and in an alloy it also counts how the atoms share the space.", "Our own script averages the atoms' charges, and gives any maximum of the density on a bond between two like atoms of a non-metal or metalloid to those atoms.", "Electrons between the atoms, as in an electride, count as an atom's unless the density has a maximum there.", "The remaining notes are on the crystal's structure and ground state.", "r²SCAN puts the magnetic metals Cr, Fe and Co too low in energy beside many of their compounds, so one that has been made can seem unstable, most of all where that element is among its competing phases.", "r²SCAN can give a metal moments that are too large, or that the real one lacks, and can choose the wrong order.", "r²SCAN's large moments on Cr made several metals' volumes over 5% too large in our tests."], "values": {"mean_charges_e": {"Cr": -0.06, "Mn": -0.45, "Al": 0.57}, "charges_of_unlike_sites_e": {"Cr1": -0.23, "Cr2": 0.11}, "mean_basin_volumes_Å3": {"Cr": 13.5, "Mn": 15.0, "Al": 11.4}}, "structure": {"cell": {"a": 3.036, "c": 5.8}, "sites": [["Cr", "1a", 0, 0, 0], ["Cr", "1b", 0.5, 0.5, 0.2381], ["Mn", "1a", 0, 0, 0.4871], ["Al", "1b", 0.5, 0.5, 0.7419]], "relaxed_in": "r²SCAN", "starting_structure": "a calculated one from the Alexandria database"}, "ground_state": {"method": "r²SCAN", "program": "our DFT code", "energy_above_hull_meV_per_atom": 72, "magnetic_order": "ferrimagnetic"}, "run_times": {"this_property": ["Our DFT code, r²SCAN single point with Bader charges (4 atoms, 3,872 k-points, spin-polarised): 43 s on 4 vCPUs (AMD EPYC)."]}}